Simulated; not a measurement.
{"formula": "C", "space_group": "R-3m", "property": "plasma frequency and Fermi velocity", "method": {"name": "r²SCAN+rVV10", "program": "The DFT code and BoltzTraP2 26.3.1", "known_error": "In our tests on 28 metals, its plasma frequencies missed the measured ones by 13% in the median and were mostly too high, most of all in the magnets Fe and FeSn, at 1.7 and 2.6 times the measured."}, "caution": "Some of these results are doubtful; see the notes after them.", "values": {"plasma_frequency_eV": null, "rms_fermi_velocity_1e5_m_per_s": null, "resistivity_times_mean_free_path_1e-16_ohm_m2": null}, "structure": {"cell": {"a": 2.455, "c": 10.048}, "sites": [["C", "6c", 0, 0, 0.1667]], "relaxed_in": "r²SCAN+rVV10", "starting_structure": "a calculated one from the Alexandria database"}, "ground_state": {"method": "r²SCAN+rVV10", "program": "dft", "energy_above_hull_meV_per_atom": 0, "magnetic_order": "none"}, "notes_on_the_results": {"notes": ["The sums over the Fermi surface are at 300 K, without spin–orbit coupling. The plasma frequency is Drude's, unscreened. All electrons are taken to have one mean free path λ, which isn't calculated. Correlations that make electrons heavier are left out. The figures below failed a check, so they are only a guide, and aren't given as values.", "The plasma frequency is 0.38 eV in the ab plane and 0.10 along c, with a root mean square of 0.31. The root-mean-square velocity is 5.50 × 10⁵ m/s. On their own k-mesh, these sums have 0.001 states per eV and atom at the Fermi level.", "The resistivity times λ is 2100 × 10⁻¹⁶ Ω m² in the ab plane and 21000 along c, with a harmonic mean of 3000. A product of over 999 isn't given as a value, since it is only rough, and the k-mesh's noise can make it far too low.", "With under 0.02 states per eV and atom at the Fermi level the sums are unsure, since the k-meshes may miss or misjudge such small pockets of carriers. The valence and conduction bands overlap by next to nothing, if at all, so the number of carriers depends strongly on the temperature.", "These figures aren't settled: between the two densest k-meshes that were used, the lowest, the middle and the highest plasma frequency differ by 0.08, 0.27 and 0.27 eV, and their root mean square by 71%.", "These figures fail our check of the slopes at some points, where the interpolated ones are about 39% too shallow.", "The remaining notes are on the crystal's structure and ground state.", "The crystal's relaxation moved far from the starting structure.", "The crystal's relaxation began in space group C2/m with 2 atoms in the primitive cell, and ended within 0.03 Å of the higher symmetry of space group R-3m.", "The ground state's bands, in r²SCAN+rVV10, touch or overlap only slightly, and that functional can close a real gap."]}, "run_times": {"this_property": ["r²SCAN+rVV10 single point with band energies, 6 runs (2 atoms, 1,323 k-points): from 4 s (bands at 320 k-points) to 9 s (bands at 3,598 k-points) on 4 vCPUs (AMD EPYC), summing to 32 s.", "r²SCAN+rVV10 single point with band energies, 2 runs (2 atoms, 1,323 k-points): 6 s (bands at 5,737 k-points) and 6 s (bands at 5,736 k-points) on 16 vCPUs (AMD EPYC).", "BoltzTraP2, band interpolation and Boltzmann transport, 2 runs (2 atoms, 2 bands): 4 s (512 irreducible k-points) and 8 s (1,175 irreducible k-points) on 4 vCPUs (AMD EPYC).", "BoltzTraP2, band interpolation and Boltzmann transport, 2 runs (2 atoms, 2 bands): 41 s (3,598 irreducible k-points) and 13 min (11,473 irreducible k-points) on 32 vCPUs.", "Together these used 7.2 vCPU-hours."]}}